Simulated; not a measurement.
{"title": "Selective deposition: the packing of a layer of aniline on bare Ir(111)", "series": [{"series": "Selective deposition: a layer of aniline on each surface", "what_changes": "the surface"}, {"series": "Selective deposition: a layer of each inhibitor on bare Ir(111)", "what_changes": "the inhibitor"}], "layer": "a layer of whole aniline molecules", "equation": "aniline → aniline*", "notation": "A star marks what is bound to the surface.", "method": {"slab": "The slab was cut from the bulk crystal, with 4 atomic layers. The lowest 2 are held at the bulk's places. Its pattern was then repeated in a wider cell. For this record DFT relaxed all but the 50 held atoms of the slab's 100 (Ir₁₀₀), in a periodic cell of 13.55 by 13.55 Å at 120° (1.59 nm²) that is 25 Å high.", "dft": "Plane-wave PAW DFT, with a cutoff of 570 eV (around which the plane waves fade out), a 2×2 mesh of k-points shifted from Γ by 0.5 and 0.5 of a step, Gaussian smearing of 0.2 eV and a dipole correction. Each gas is one molecule in a box, at the same cutoff. Structures were converged on r²SCAN+rVV10's own forces, nearly always to 0.04 eV/Å, and to 0.1 unless a doubt says otherwise, by our optimiser, in which a learned potential only chooses the next point. Each energy is then a single point with a search for lower electronic states, magnetic ones included. The values in optB88-vdW, rev-vdW-DF2 and RPBE are such single points on r²SCAN+rVV10's structures, and not those methods' own minima or saddles. RPBE has no dispersion term, so can put a state that dispersion binds, as it does a large adsorbed molecule, far too high.", "form": "Its form is the adsorbed molecule's, with no further reaction. Our rule on r²SCAN+rVV10's rates picked it as the likeliest to last, of the forms that were calculated.", "search": "Molecules were added one at a time, from 309 starts in all, which the potential PET-MAD (PET-MAD-S 1.6, learned from r²SCAN without spin), with D3(BJ) added, relaxed and ranked. The molecules could change their sites, and evenly spaced starts were tried too. The best were also annealed from 450 K with a second learned potential. At each listed coverage DFT took a few steps from the best few of each search, and relaxed the lowest. A lower packing may exist."}, "known_errors": ["This method's transition states missed our check against measurements: r²SCAN+rVV10 put 18 of 19, mostly of small molecules on silicon and metals, lower against the gas than experiments do, and was off by 0.38 eV on average (76% of their mean size, or 3.7 decades in a rate at 250 °C), and rev-vdW-DF2 by 0.30 eV (59%). A second check judged r²SCAN+rVV10's mean errors by pass marks that we fixed beforehand. Its measurements are mostly of small molecules, and its desorptions mostly of weakly bound ones, near 200 K. The 55 free-energy barriers to desorption from metals were 22% off, mostly too high, which passes, but is no better than guessing one value for all (rev-vdW-DF2 was 30% off, mostly too low, and misses). Without Au and Ag r²SCAN+rVV10's error is 32%, which would miss. The 31 on bare oxides and graphite were 18% off, which passes (rev-vdW-DF2 was 29% off, and misses). The 20 prefactors of desorption were 1.5 decades off, mostly too high, which only just passes, but is no better than guessing one value for all. The 16 free-energy barriers to a first reaction on metals were 26% off, mostly too low, which misses (rev-vdW-DF2 was 26% off, mostly too low, and misses). The 14 free-energy barriers to a layer's decomposition on metals were 51% off, mostly too high, which misses, and is no better than guessing one value for all (rev-vdW-DF2 was 50% off, and misses). The worst was four times too high, in a perfect layer that left its fragments no free site, and 3 more layers gave no value. The 10 chances that a precursor reacts at a collision were 4.2 decades off, too high in 8, which misses, and is no better than guessing one value for all (rev-vdW-DF2 was 4.0 decades off, too high in 8, and misses). About half of those references are our estimates from the dose that saturates a face, whereas the calculation is for its best site. The 12 chances that H₂ or CH₄ reacts at a collision with a metal were 1.6 decades off, too high in 12, which passes (rev-vdW-DF2 was 1.0 decades off, too high in 10, and passes). The 43 full layers' densities were 27% off, which misses. On metals the outcome was right for 42 of 43 molecules that react on heating, and 18 of 27 that leave whole, which misses. Another 5 of its slowest cases hadn't ended. No rate was checked for a precursor of Mo, Ru or Hf, on a native oxide, or for any precursor on a layer.", "Of 30 random early layers that were searched again, twice as hard and from another seed, 28 (nine on conductors) were compared in r²SCAN+rVV10, as the other two had since been given another form. The full layer's count changed in 10 (36%), by one molecule in seven and by two in three, so its density is rough. At the same coverage the mean energy of adding moved by 0.05 eV on average (4% of its mean size), either way. The first molecule's moved by over 0.1 eV in five, and by 0.69 eV (32%) at most.", "Every molecule takes one form, that of the first on the clean face, and counts only if it lies about as close to the face as that. Later reactions, such as further bonds to the face or cross-links, are left out, as are the barriers to adding each molecule. The cell holds a whole number of molecules, so the density comes in steps of 0.63 per nm². A real layer has disorder and gaps that so small a cell can't show.", "Energies are electronic ones, extrapolated to no smearing, with no zero-point, thermal or entropy terms and no spin–orbit coupling. They hold for this slab and coverage, and the slab's size wasn't varied for this case.", "These are calculated steps on ideal slabs, and no forecast of whether or where a film grows, even where the methods agree. A rule that we built on such steps called 22 of 50 published cases of selective deposition rightly (44%), where always saying “no selectivity” gets 25."], "doubts": ["Some of these results are doubtful; see the notes after them."], "coverages": {"about": "An energy of adding is the equation's, for each molecule that was added since the row before, and is negative where that is favourable. Heights are those of each molecule's top atom above the clean face's four highest heavy atoms. The hidden share and the widest opening (a circle's diameter) are of the molecules' van der Waals spheres, seen from straight above. The spacing is the mean distance to the nearest molecule's foot. Charges are Bader's, for each molecule's largest fragment. All but the energies are r²SCAN+rVV10's.", "in_order": [{"molecules": 0, "per_nm2": 0.0, "dipole_e_Å": 0.02, "work_function_eV": 5.64}, {"molecules": 1, "per_nm2": 0.6, "energy_of_adding_eV": {"r²SCAN+rVV10": -2.99, "rev-vdW-DF2": -2.49, "optB88-vdW": -2.2, "RPBE": -0.34}, "bonds_to_the_face": {"N–Ir": {"for_each_molecule": 1.0, "mean_Å": 2.2}, "C–Ir": {"for_each_molecule": 6.0, "mean_Å": 2.18}}, "heights_Å": [2.8], "spacing_Å": 13.6, "hidden_share": 0.25, "widest_opening_Å": 8.2, "charge_e": -0.04, "dipole_e_Å": 1.09, "work_function_eV": 4.42}, {"molecules": 2, "per_nm2": 1.3, "is": "the full layer", "bonds_to_the_face": {"N–Ir": {"for_each_molecule": 1.0, "mean_Å": 2.21}, "C–Ir": {"for_each_molecule": 6.0, "mean_Å": 2.17}}, "heights_Å": [2.8, 2.8], "spacing_Å": 6.6, "hidden_share": 0.5, "widest_opening_Å": 5.9, "charge_e": -0.17, "dipole_e_Å": 1.83, "work_function_eV": 3.57}, {"molecules": 3, "per_nm2": 1.9, "is": "one more than the full layer", "bonds_to_the_face": {"N–Ir": {"for_each_molecule": 1.0, "mean_Å": 2.22}, "C–Ir": {"for_each_molecule": 6.0, "mean_Å": 2.17}}, "heights_Å": [2.8, 2.9, 2.9], "spacing_Å": 7.0, "hidden_share": 0.74, "widest_opening_Å": 2.7, "charge_e": -0.28, "dipole_e_Å": 2.35, "work_function_eV": 2.96}]}, "full_layer": {"criterion": "By our own criterion the layer is full once further molecules would each gain over 1.1 eV less than the first, on average. That includes 0.1 eV, as its first molecule lies deeper than in the separate calculation on the clean face. The rest is, roughly and within bounds of our own, how much more weakly a molecule could bind and still be taken up and stay at 200 °C.", "molecules": 2, "per_nm2": 1.3, "count_by_each_method_among_the_listed_coverages": {"r²SCAN+rVV10": 2, "rev-vdW-DF2": 2, "optB88-vdW": 2, "RPBE": 2}}, "values": [{"quantity": "the energy of adding the first molecule", "eV": {"r²SCAN+rVV10": -2.99, "rev-vdW-DF2": -2.49, "optB88-vdW": -2.2, "RPBE": -0.34}, "agreement": "The slab's 3 methods with dispersion agree on the sign, and span 0.79 eV, or 26% of r²SCAN+rVV10's value. RPBE, without dispersion, has the same sign as r²SCAN+rVV10."}, {"quantity": "the mean energy of adding a molecule, up to the full layer", "eV": {"r²SCAN+rVV10": -2.71, "rev-vdW-DF2": -2.23, "optB88-vdW": -1.96, "RPBE": -0.05}, "agreement": "The slab's 3 methods with dispersion agree on the sign, and span 0.75 eV, or 28% of r²SCAN+rVV10's value. RPBE, without dispersion, has the same sign as r²SCAN+rVV10."}], "desorption": {"about": "Rates are by transition-state theory, from each named method's energies on r²SCAN+rVV10's structures, with a value for each temperature. The spread is the range of the methods' logarithms. rev-vdW-DF2 and optB88-vdW are close kin, so their agreement shows little. Gases are ideal, with their translation, rigid rotation, symmetry number and spin. Calculated vibrations are r²SCAN+rVV10's harmonic ones, of the whole molecule and of the surface's light atoms that it engages. A small imaginary one counts as real, and any under 50 cm⁻¹ is raised to that. Every site is taken to cover 0.2 nm², to match the calculated one, to ignore its neighbours and to trap each molecule that strikes it while it's empty. Desorption follows from that by detailed balance. “At once” marks a constant over kT/h, about 10¹³ s⁻¹, where this theory fails and no spread is given. Tunnelling, other conformers and a weakly bound molecule's free gliding are left out, so the spread isn't the whole error. These are single steps on an ideal face, and not rates of growth. The rates below, of a molecule alone and from the full layer, both take the vibrations of a lone molecule on the clean face.", "celsius": [150, 250, 350, 450], "log10_per_second_alone": {"r²SCAN+rVV10": [-14.7, -7.9, -3.4, -0.1], "rev-vdW-DF2": [-8.7, -3.1, 0.7, 3.4], "optB88-vdW": [-5.3, -0.4, 3.0, 5.4], "spread": [9.4, 7.5, 6.4, 5.5]}}, "notes": ["On a 3×3 mesh of k-points, r²SCAN+rVV10 moves the first molecule's energy by +0.02 eV (1%).", "On a 3×3 mesh of k-points, r²SCAN+rVV10 moves the full layer's mean energy by -0.02 eV (1%)."], "structure": {"about": "The full layer as r²SCAN+rVV10 relaxed it, in Å, without the hydrogens on carbon. The vacuum lies along +z.", "cell_in_the_plane": [[13.55, 0.0], [-6.78, 11.74]], "molecules": ["N -2.43 6.87 14.72; C -1.27 7.74 14.61; C 0.00 6.99 14.64; C 1.19 7.87 14.74; C 1.11 9.30 14.77; C -0.16 10.05 14.72; C -1.36 9.17 14.71; H -2.26 6.07 15.33; H -3.27 7.37 15.01", "N 0.67 1.50 14.72; C 2.00 2.08 14.61; C 3.19 1.28 14.71; C 4.55 1.89 14.72; C 4.54 3.37 14.77; C 3.34 4.14 14.74; C 1.99 3.55 14.64; H 0.68 0.53 15.00; H 0.06 2.05 15.33"], "atoms_of_the_face_that_they_are_bonded_to": "Ir 0.03 6.26 12.62; Ir 1.37 3.94 12.62; Ir 2.69 1.50 12.63; Ir 4.12 3.98 12.71; Ir 5.40 1.56 12.72; Ir -1.42 8.62 12.63; Ir -0.02 10.94 12.72; Ir -2.74 6.24 12.63; Ir 1.44 8.63 12.71; Ir -0.03 1.55 12.63"}, "notes_on_the_results": {"doubts": ["The layer that we call full hides 50% of the face, not counting the face's own groups, and has an opening 5.9 Å wide. One more molecule can be added, and only our criterion on its energy stops the layer there."]}, "run_times": ["search for a layer's packing with the learned potential PET-MAD and D3(BJ), 7 runs (114 to 198 atoms): 301 to 759 s each on 32 vCPUs (Intel Xeon).", "r²SCAN+rVV10 relaxation, with the learned potential PET-MAD choosing the steps, 3 runs (100 to 114 atoms): 91 to 686 s each on 16 vCPUs (AMD EPYC, Intel Xeon).", "r²SCAN+rVV10 single point, with a search for lower electronic states, 9 runs (100 to 184 atoms): 1,362 to 4,453 s each on 16 vCPUs (AMD EPYC, Intel Xeon).", "anneals by molecular dynamics, and relaxations with a learned potential, and not DFT, 6 runs (114 to 184 atoms): 150 to 209 s each on one shared H100.", "r²SCAN+rVV10 start of a relaxation, with the learned potential PET-MAD choosing the steps, 30 runs (114 to 184 atoms): 217 to 2,759 s each on 16 vCPUs (AMD EPYC, Intel Xeon).", "r²SCAN+rVV10 relaxation of a molecule in the DFT code, with the learned potential PET-MAD choosing the steps (14 atoms): 29 s on 8 vCPUs (AMD EPYC).", "r²SCAN+rVV10 single point of a molecule in the DFT code, with a search for lower electronic states (14 atoms): 42 s on 8 vCPUs (AMD EPYC).", "search for a layer's weakest molecule with the learned potential PET-MAD and D3(BJ) (128 atoms): 22 s on 16 vCPUs (AMD EPYC).", "rev-vdW-DF2 single point, with a search for lower electronic states, 4 runs (100 to 142 atoms): 981 to 3,781 s each on 16 vCPUs (AMD EPYC, Intel Xeon).", "optB88-vdW single point, with a search for lower electronic states, 4 runs (100 to 142 atoms): 783 to 2,179 s each on 16 vCPUs (AMD EPYC, Intel Xeon).", "RPBE single point, with a search for lower electronic states, 4 runs (100 to 142 atoms): 618 to 843 s each on 16 vCPUs (AMD EPYC).", "rev-vdW-DF2 single point of a molecule in the DFT code, with a search for lower electronic states (14 atoms): 124 s on 8 vCPUs (Intel Xeon).", "optB88-vdW single point of a molecule in the DFT code, with a search for lower electronic states (14 atoms): 134 s on 8 vCPUs (Intel Xeon).", "RPBE single point of a molecule in the DFT code, with a search for lower electronic states (14 atoms): 69 s on 8 vCPUs (Intel Xeon).", "r²SCAN+rVV10 single point, with a search for lower electronic states, 3 runs (100 to 128 atoms): 2,528 to 3,641 s each on 32 vCPUs (Intel Xeon)."]}